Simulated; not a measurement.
{"material": "amorphous Sc₀.₅Si₀.₅O₁.₂₇N₀.₃₂ on GaN", "family": "amorphous insulators on GaN and silicon carbide", "design": {"channel": "GaN", "host": "Sc", "guest": "Si", "share": 0.5, "nitrogen": 0.2}, "what": "one periodic stack of amorphous Sc₀.₅Si₀.₅O₁.₂₇N₀.₃₂ and GaN(0001), with two interfaces", "formula": "Ga120Sc23H18N137O64Si23", "method": "Quenched from the melt with the learned potential PET-MAD, and partly relaxed in r²SCAN with the channel's inner planes held. The barriers use this stack's line-up, HSE06 edges for the channel, and dielectric-dependent PBE0 edges for the vibrating glass. The channel is two mirrored halves, whose backs are capped with hydrogen and face each other across a gap.", "check_against_measurements": {"summary": "Barriers for holes were compared with 18 photoemission values from three groups, mostly of simple oxides on GaN. A change of insulator within one group's values was 0.63 eV off, against 1.03 eV for predicting no change, but among the metal oxides alone it was hardly better than predicting no change. Barriers for electrons failed the same check (1.6 eV off, no better than no change), and oxynitrides, the interface's own dipole and the other properties are unchecked.", "properties": {"barrier for holes": {"bar": "missed, with an error in a change of 0.63 eV, where 0.5 was allowed and predicting no change gives 1.03", "least_change_taken_as_resolved": "0.65 eV"}}, "failed": {"barrier for electrons": "an error in a change of 1.63 eV, against a bar of 0.50 and 1.60 for predicting no change"}}, "known_limit": "Against 12 measured cases on GaN and SiC, ten of this method's conduction edges were within about 0.8 eV, as often high as low. MgO's was about 3 eV too low, and that of an oxide of Al and Ti 1.5 eV too high. So a change in the barrier for electrons between insulators was no better than predicting none.", "caveats": ["By our own rule, a cell is partly crystallised if its cations' strongest Bragg peak is over half a perfect crystal's. Glassy ones have 0.15 to 0.4 of it, and some lie between.", "The hybrid's gaps of these glasses can miss those of real films by about 2 eV either way. Silica's is 9.9 eV against a measured 8.9 (Afanas'ev and Stesmans, 2000), and MgO's barriers on GaN are 2.3 eV for holes and 0.1 for electrons, against a measured 1.2 and 2.8 (Supardan and colleagues, 2019)."], "against_photoemission": "This very pair wasn't compared. In the check's SiO₂ on GaN, the barrier for holes is within 0.1 eV of the median of 2 series of measurements (whose values span 1.2 eV). Nitrogen moves the valence edge, and this design may miss by another amount.", "quench_ps": 13.8, "partly_crystallised": false, "strongest_bragg_peak_of_the_cations": 0.212, "barriers_ev": {"electrons": 2.668, "holes": 0.052}, "r2scan_gap_at_one_k_point_ev": 1.264, "largest_force_left_ev_angstrom": 0.046, "structure_from_learned_potential": {"lattice_angstrom": [[9.567, 5.524, 0.0], [-9.567, 5.524, 0.0], [0.0, 0.0, 46.213]], "sites_fractional": [["Ga", 0.0082, 0.499, 0.6041], ["Ga", 0.1836, 0.8464, 0.612], ["Ga", 0.0032, 0.0006, 0.6002], ["Ga", 0.1687, 0.3342, 0.6038], ["Ga", 0.3348, 0.6672, 0.6082], ["Ga", 0.3394, 0.1703, 0.6077], ["Ga", 0.502, 0.501, 0.6081], ["Ga", 0.669, 0.8269, 0.608], ["Ga", 0.5076, 0.9964, 0.6063], ["Ga", 0.6723, 0.332, 0.6074], ["Ga", 0.8342, 0.6635, 0.6064], ["Ga", 0.838, 0.165, 0.6082], ["N", 0.1701, 0.6751, 0.5936], ["N", 0.3434, 0.006, 0.5935], ["N", 0.1717, 0.1654, 0.5921], ["N", 0.3354, 0.5029, 0.5927], ["N", 0.5047, 0.8288, 0.5933], ["N", 0.5057, 0.3341, 0.594], ["N", 0.6698, 0.6632, 0.5925], ["N", 0.8343, 0.9967, 0.5932], ["N", 0.6714, 0.1645, 0.5935], ["N", 0.8388, 0.5, 0.5934], ["N", 0.0079, 0.8338, 0.596], ["N", 0.9992, 0.3285, 0.5914], ["Ga", 0.1681, 0.669, 0.5514], ["Ga", 0.3345, 0.0006, 0.5513], ["Ga", 0.169, 0.1678, 0.5496], ["Ga", 0.3346, 0.5018, 0.5508], ["Ga", 0.5002, 0.8321, 0.5511], ["Ga", 0.5009, 0.3336, 0.5514], ["Ga", 0.6663, 0.6659, 0.5508], ["Ga", 0.8314, 0.9995, 0.5504], ["Ga", 0.667, 0.1663, 0.5512], ["Ga", 0.8335, 0.4995, 0.5508], ["Ga", 0.0018, 0.8314, 0.5511], ["Ga", 0.9991, 0.3321, 0.5499], ["N", 0.0, 0.5, 0.5371], ["N", 0.1667, 0.8333, 0.5371], ["N", 0.0, 0.0, 0.5371], ["N", 0.1667, 0.3333, 0.5371], ["N", 0.3333, 0.6667, 0.5371], ["N", 0.3333, 0.1667, 0.5371], ["N", 0.5, 0.5, 0.5371], ["N", 0.6667, 0.8333, 0.5371], ["N", 0.5, 0.0, 0.5371], ["N", 0.6667, 0.3333, 0.5371], ["N", 0.8333, 0.6667, 0.5371], ["N", 0.8333, 0.1667, 0.5371], ["Ga", 0.0, 0.5, 0.4947], ["Ga", 0.1667, 0.8333, 0.4947], ["Ga", 0.0, 0.0, 0.4947], ["Ga", 0.1667, 0.3333, 0.4947], ["Ga", 0.3333, 0.6667, 0.4947], ["Ga", 0.3333, 0.1667, 0.4947], ["Ga", 0.5, 0.5, 0.4947], ["Ga", 0.6667, 0.8333, 0.4947], ["Ga", 0.5, 0.0, 0.4947], ["Ga", 0.6667, 0.3333, 0.4947], ["Ga", 0.8333, 0.6667, 0.4947], ["Ga", 0.8333, 0.1667, 0.4947], ["N", 0.1667, 0.6667, 0.4809], ["N", 0.3333, 1.0, 0.4809], ["N", 0.1667, 0.1667, 0.4809], ["N", 0.3333, 0.5, 0.4809], ["N", 0.5, 0.8333, 0.4809], ["N", 0.5, 0.3333, 0.4809], ["N", 0.6667, 0.6667, 0.4809], ["N", 0.8333, 1.0, 0.4809], ["N", 0.6667, 0.1667, 0.4809], ["N", 0.8333, 0.5, 0.4809], ["N", 0.0, 0.8333, 0.4809], ["N", 1.0, 0.3333, 0.4809], ["Ga", 0.1667, 0.6667, 0.4385], ["Ga", 0.3333, 1.0, 0.4385], ["Ga", 0.1667, 0.1667, 0.4385], ["Ga", 0.3333, 0.5, 0.4385], ["Ga", 0.5, 0.8333, 0.4385], ["Ga", 0.5, 0.3333, 0.4385], ["Ga", 0.6667, 0.6667, 0.4385], ["Ga", 0.8333, 1.0, 0.4385], ["Ga", 0.6667, 0.1667, 0.4385], ["Ga", 0.8333, 0.5, 0.4385], ["Ga", 0.0, 0.8333, 0.4385], ["Ga", 1.0, 0.3333, 0.4385], ["N", 0.0, 0.5, 0.4247], ["N", 0.1667, 0.8333, 0.4247], ["N", 0.0, 0.0, 0.4247], ["N", 0.1667, 0.3333, 0.4247], ["N", 0.3333, 0.6667, 0.4247], ["N", 0.3333, 0.1667, 0.4247], ["N", 0.5, 0.5, 0.4247], ["N", 0.6667, 0.8333, 0.4247], ["N", 0.5, 0.0, 0.4247], ["N", 0.6667, 0.3333, 0.4247], ["N", 0.8333, 0.6667, 0.4247], ["N", 0.8333, 0.1667, 0.4247], ["Ga", 0.0, 0.5, 0.3823], ["Ga", 0.1667, 0.8333, 0.3823], ["Ga", 0.0, 0.0, 0.3823], ["Ga", 0.1667, 0.3333, 0.3823], ["Ga", 0.3333, 0.6667, 0.3823], ["Ga", 0.3333, 0.1667, 0.3823], ["Ga", 0.5, 0.5, 0.3823], ["Ga", 0.6667, 0.8333, 0.3823], ["Ga", 0.5, 0.0, 0.3823], ["Ga", 0.6667, 0.3333, 0.3823], ["Ga", 0.8333, 0.6667, 0.3823], ["Ga", 0.8333, 0.1667, 0.3823], ["N", 0.1667, 0.6667, 0.3685], ["N", 0.3333, 1.0, 0.3685], ["N", 0.1667, 0.1667, 0.3685], ["N", 0.3333, 0.5, 0.3685], ["N", 0.5, 0.8333, 0.3685], ["N", 0.5, 0.3333, 0.3685], ["N", 0.6667, 0.6667, 0.3685], ["N", 0.8333, 1.0, 0.3685], ["N", 0.6667, 0.1667, 0.3685], ["N", 0.8333, 0.5, 0.3685], ["N", 0.0, 0.8333, 0.3685], ["N", 1.0, 0.3333, 0.3685], ["H", 0.3333, 1.0, 0.3464], ["H", 0.1667, 0.1667, 0.3464], ["H", 0.3333, 0.5, 0.3464], ["H", 0.5, 0.8333, 0.3464], ["H", 0.6667, 0.6667, 0.3464], ["H", 0.6667, 0.1667, 0.3464], ["H", 0.8333, 0.5, 0.3464], ["H", 0.0, 0.8333, 0.3464], ["H", 1.0, 0.3333, 0.3464], ["Ga", 0.9893, 0.4915, 0.9968], ["Ga", 0.1577, 0.833, 0.9999], ["Ga", 0.9862, 0.9902, 0.9979], ["Ga", 0.1622, 0.3367, 0.0006], ["Ga", 0.3312, 0.6672, 0.003], ["Ga", 0.3274, 0.1641, 0.0011], ["Ga", 0.4943, 0.4968, 0.0018], ["Ga", 0.6637, 0.8359, 0.0018], ["Ga", 0.4909, 0.9973, 0.0015], ["Ga", 0.659, 0.327, 0.9996], ["Ga", 0.8299, 0.6574, 0.9995], ["Ga", 0.8346, 0.1684, 0.9993], ["N", 0.1598, 0.6648, 0.0109], ["N", 0.3235, 0.997, 0.015], ["N", 0.1574, 0.1624, 0.0115], ["N", 0.332, 0.5013, 0.0156], ["N", 0.4973, 0.8328, 0.0153], ["N", 0.4923, 0.33, 0.0146], ["N", 0.6637, 0.6662, 0.0119], ["N", 0.8283, 0.9985, 0.0146], ["N", 0.6621, 0.161, 0.0132], ["N", 0.8274, 0.4921, 0.015], ["N", 0.993, 0.8287, 0.0138], ["N", 0.9961, 0.3338, 0.0151], ["Ga", 0.164, 0.6656, 0.0555], ["Ga", 0.332, 0.9996, 0.0568], ["Ga", 0.1649, 0.1659, 0.0553], ["Ga", 0.333, 0.4996, 0.0572], ["Ga", 0.5003, 0.8338, 0.0572], ["Ga", 0.4999, 0.3327, 0.0566], ["Ga", 0.6672, 0.6668, 0.0559], ["Ga", 0.8337, 0.0009, 0.0564], ["Ga", 0.6673, 0.1667, 0.0557], ["Ga", 0.8332, 0.4986, 0.0561], ["Ga", 0.9989, 0.833, 0.0559], ["Ga", 0.9991, 0.3338, 0.0563], ["N", 0.0, 0.5, 0.0701], ["N", 0.1667, 0.8333, 0.0701], ["N", 0.0, 0.0, 0.0701], ["N", 0.1667, 0.3333, 0.0701], ["N", 0.3333, 0.6667, 0.0701], ["N", 0.3333, 0.1667, 0.0701], ["N", 0.5, 0.5, 0.0701], ["N", 0.6667, 0.8333, 0.0701], ["N", 0.5, 0.0, 0.0701], ["N", 0.6667, 0.3333, 0.0701], ["N", 0.8333, 0.6667, 0.0701], ["N", 0.8333, 0.1667, 0.0701], ["Ga", 0.0, 0.5, 0.1124], ["Ga", 0.1667, 0.8333, 0.1124], ["Ga", 0.0, 0.0, 0.1124], ["Ga", 0.1667, 0.3333, 0.1124], ["Ga", 0.3333, 0.6667, 0.1124], ["Ga", 0.3333, 0.1667, 0.1124], ["Ga", 0.5, 0.5, 0.1124], ["Ga", 0.6667, 0.8333, 0.1124], ["Ga", 0.5, 0.0, 0.1124], ["Ga", 0.6667, 0.3333, 0.1124], ["Ga", 0.8333, 0.6667, 0.1124], ["Ga", 0.8333, 0.1667, 0.1124], ["N", 0.1667, 0.6667, 0.1263], ["N", 0.3333, 1.0, 0.1263], ["N", 0.1667, 0.1667, 0.1263], ["N", 0.3333, 0.5, 0.1263], ["N", 0.5, 0.8333, 0.1263], ["N", 0.5, 0.3333, 0.1263], ["N", 0.6667, 0.6667, 0.1263], ["N", 0.8333, 1.0, 0.1263], ["N", 0.6667, 0.1667, 0.1263], ["N", 0.8333, 0.5, 0.1263], ["N", 0.0, 0.8333, 0.1263], ["N", 1.0, 0.3333, 0.1263], ["Ga", 0.1667, 0.6667, 0.1686], ["Ga", 0.3333, 1.0, 0.1686], ["Ga", 0.1667, 0.1667, 0.1686], ["Ga", 0.3333, 0.5, 0.1686], ["Ga", 0.5, 0.8333, 0.1686], ["Ga", 0.5, 0.3333, 0.1686], ["Ga", 0.6667, 0.6667, 0.1686], ["Ga", 0.8333, 1.0, 0.1686], ["Ga", 0.6667, 0.1667, 0.1686], ["Ga", 0.8333, 0.5, 0.1686], ["Ga", 0.0, 0.8333, 0.1686], ["Ga", 1.0, 0.3333, 0.1686], ["N", 0.0, 0.5, 0.1825], ["N", 0.1667, 0.8333, 0.1825], ["N", 0.0, 0.0, 0.1825], ["N", 0.1667, 0.3333, 0.1825], ["N", 0.3333, 0.6667, 0.1825], ["N", 0.3333, 0.1667, 0.1825], ["N", 0.5, 0.5, 0.1825], ["N", 0.6667, 0.8333, 0.1825], ["N", 0.5, 0.0, 0.1825], ["N", 0.6667, 0.3333, 0.1825], ["N", 0.8333, 0.6667, 0.1825], ["N", 0.8333, 0.1667, 0.1825], ["Ga", 0.0, 0.5, 0.2248], ["Ga", 0.1667, 0.8333, 0.2248], ["Ga", 0.0, 0.0, 0.2248], ["Ga", 0.1667, 0.3333, 0.2248], ["Ga", 0.3333, 0.6667, 0.2248], ["Ga", 0.3333, 0.1667, 0.2248], ["Ga", 0.5, 0.5, 0.2248], ["Ga", 0.6667, 0.8333, 0.2248], ["Ga", 0.5, 0.0, 0.2248], ["Ga", 0.6667, 0.3333, 0.2248], ["Ga", 0.8333, 0.6667, 0.2248], ["Ga", 0.8333, 0.1667, 0.2248], ["N", 0.1667, 0.6667, 0.2387], ["N", 0.3333, 1.0, 0.2387], ["N", 0.1667, 0.1667, 0.2387], ["N", 0.3333, 0.5, 0.2387], ["N", 0.5, 0.8333, 0.2387], ["N", 0.5, 0.3333, 0.2387], ["N", 0.6667, 0.6667, 0.2387], ["N", 0.8333, 1.0, 0.2387], ["N", 0.6667, 0.1667, 0.2387], ["N", 0.8333, 0.5, 0.2387], ["N", 0.0, 0.8333, 0.2387], ["N", 1.0, 0.3333, 0.2387], ["H", 0.3333, 1.0, 0.2607], ["H", 0.1667, 0.1667, 0.2607], ["H", 0.3333, 0.5, 0.2607], ["H", 0.5, 0.8333, 0.2607], ["H", 0.6667, 0.6667, 0.2607], ["H", 0.6667, 0.1667, 0.2607], ["H", 0.8333, 0.5, 0.2607], ["H", 0.0, 0.8333, 0.2607], ["H", 1.0, 0.3333, 0.2607], ["Sc", 0.4879, 0.3396, 0.9379], ["Sc", 0.9293, 0.1614, 0.8844], ["O", 0.0233, 0.3993, 0.797], ["O", 0.1426, 0.2146, 0.6963], ["O", 0.9469, 0.7649, 0.9128], ["N", 0.7078, 0.6647, 0.6998], ["O", 0.9093, 0.4847, 0.8348], ["O", 0.7622, 0.8108, 0.7972], ["O", 0.4505, 0.478, 0.9609], ["O", 0.0894, 0.0184, 0.758], ["Sc", 0.4144, 0.3403, 0.8331], ["Si", 0.829, 0.0056, 0.9454], ["O", 0.3733, 0.3023, 0.9008], ["Si", 0.3244, 0.9982, 0.9463], ["N", 0.8512, 0.296, 0.8721], ["O", 0.1022, 0.8213, 0.8417], ["Si", 0.3313, 0.5172, 0.9484], ["N", 0.174, 0.403, 0.9625], ["O", 0.4828, 0.1234, 0.6818], ["O", 0.6657, 0.1105, 0.8127], ["O", 0.4388, 0.2252, 0.7503], ["Sc", 0.8986, 0.5071, 0.7822], ["N", 0.4292, 0.9442, 0.9628], ["N", 0.6225, 0.3467, 0.8481], ["O", 0.1277, 0.46, 0.8583], ["O", 0.8194, 0.6464, 0.6473], ["O", 0.7822, 0.4567, 0.7072], ["Si", 0.0906, 0.871, 0.7564], ["O", 0.8193, 0.6333, 0.8628], ["O", 0.8502, 0.6222, 0.962], ["N", 0.759, 0.4725, 0.9116], ["Sc", 0.8638, 0.4991, 0.669], ["O", 0.6875, 0.7985, 0.6463], ["O", 0.5259, 0.9652, 0.6467], ["O", 0.2462, 0.6482, 0.746], ["O", 0.509, 0.6356, 0.7414], ["O", 0.0252, 0.0063, 0.8159], ["Sc", 0.2576, 0.4047, 0.8848], ["O", 0.495, 0.4119, 0.7935], ["N", 0.9187, 0.9264, 0.9591], ["Si", 0.8634, 0.8084, 0.7142], ["Si", 0.16, 0.5708, 0.6653], ["O", 0.4831, 0.8549, 0.9123], ["O", 0.3589, 0.9304, 0.8144], ["O", 0.2083, 0.6736, 0.8164], ["O", 0.8351, 0.141, 0.6475], ["Si", 0.0211, 0.8945, 0.9357], ["O", 0.9064, 0.8732, 0.681], ["O", 0.158, 0.3136, 0.6425], ["Sc", 0.672, 0.2817, 0.8863], ["O", 0.4183, 0.6491, 0.7956], ["O", 0.0473, 0.3157, 0.9123], ["N", 0.3084, 0.6891, 0.6481], ["Si", 0.0791, 0.154, 0.8322], ["N", 0.9482, 0.4453, 0.9558], ["O", 0.1085, 0.0299, 0.9164], ["Si", 0.8061, 0.4686, 0.9474], ["N", 0.349, 0.0086, 0.9106], ["Si", 0.5651, 0.3572, 0.7683], ["Sc", 0.2545, 0.1069, 0.8862], ["Sc", 0.8463, 0.2585, 0.8249], ["O", 0.7111, 0.329, 0.6464], ["O", 0.3214, 0.824, 0.8665], ["Sc", 0.0161, 0.253, 0.6733], ["O", 0.0106, 0.5899, 0.8867], ["O", 0.0744, 0.6316, 0.6838], ["O", 0.351, 0.1491, 0.9602], ["Sc", 0.2914, 0.5115, 0.7299], ["Si", 0.7615, 0.4989, 0.8391], ["N", 0.2474, 0.8897, 0.7509], ["Si", 0.8181, 0.342, 0.7198], ["Si", 0.3201, 0.065, 0.6709], ["O", 0.8856, 0.1592, 0.7722], ["O", 0.0251, 0.4742, 0.6437], ["Si", 0.9864, 0.4619, 0.8661], ["O", 0.8256, 0.8884, 0.7378], ["N", 0.8881, 0.1678, 0.9601], ["Sc", 0.5831, 0.6394, 0.7837], ["Sc", 0.8963, 0.9795, 0.7757], ["O", 0.5511, 0.068, 0.8735], ["O", 0.6541, 0.8932, 0.9589], ["Si", 0.3708, 0.8541, 0.6617], ["Sc", 0.2477, 0.5079, 0.8188], ["Sc", 0.9321, 0.7926, 0.8205], ["O", 0.2586, 0.0572, 0.7034], ["O", 0.7756, 0.5822, 0.8095], ["Sc", 0.6765, 0.1605, 0.6696], ["O", 0.2023, 0.2874, 0.816], ["N", 0.6477, 0.3398, 0.9597], ["Sc", 0.186, 0.744, 0.7189], ["O", 0.3774, 0.4831, 0.8501], ["N", 0.9355, 0.4018, 0.7467], ["Si", 0.2387, 0.8096, 0.8356], ["O", 0.0009, 0.7575, 0.782], ["O", 0.9287, 0.1477, 0.8378], ["N", 0.6976, 0.3336, 0.7798], ["O", 0.122, 0.1765, 0.8675], ["Si", 0.7644, 0.7399, 0.666], ["O", 0.9914, 0.7834, 0.7267], ["O", 0.3442, 0.1437, 0.8455], ["O", 0.1962, 0.4774, 0.6876], ["Si", 0.4911, 0.8483, 0.9469], ["Sc", 0.3235, 0.3589, 0.6689], ["Si", 0.8824, 0.6206, 0.895], ["Sc", 0.504, 0.1101, 0.8328], ["Si", 0.0092, 0.3332, 0.9461], ["O", 0.4238, 0.4276, 0.7091], ["Sc", 0.6863, 0.1412, 0.7683], ["O", 0.8149, 0.0073, 0.9109], ["O", 0.8766, 0.3079, 0.6896], ["O", 0.4798, 0.4888, 0.6465], ["Si", 0.0171, 0.3253, 0.7647], ["Si", 0.4233, 0.9339, 0.8909], ["O", 0.1523, 0.8851, 0.9569], ["Sc", 0.3514, 0.8025, 0.778], ["O", 0.5133, 0.9705, 0.7591], ["O", 0.6358, 0.5047, 0.7485], ["N", 0.1646, 0.3353, 0.7522], ["O", 0.6759, 0.1856, 0.7235], ["Sc", 0.4306, 0.0504, 0.7275], ["O", 0.3191, 0.1806, 0.6485], ["O", 0.3724, 0.8541, 0.6973], ["N", 0.2563, 0.9108, 0.6513], ["Sc", 0.2242, 0.1931, 0.7328], ["O", 0.3929, 0.6843, 0.9614], ["O", 0.3463, 0.5426, 0.9147], ["Si", 0.5725, 0.5561, 0.7217]]}, "structure_after_r2scan": {"lattice_angstrom": [[9.567, 5.524, 0.0], [-9.567, 5.524, 0.0], [0.0, 0.0, 46.213]], "sites_fractional": [["Ga", 0.0085, 0.5005, 0.6044], ["Ga", 0.1843, 0.8481, 0.6123], ["Ga", 0.0036, 0.002, 0.6008], ["Ga", 0.169, 0.3356, 0.6043], ["Ga", 0.3352, 0.6689, 0.6085], ["Ga", 0.3398, 0.1712, 0.608], ["Ga", 0.502, 0.502, 0.6082], ["Ga", 0.6695, 0.8281, 0.608], ["Ga", 0.5083, 0.9982, 0.6067], ["Ga", 0.6728, 0.3335, 0.6078], ["Ga", 0.8342, 0.6649, 0.6067], ["Ga", 0.8383, 0.1664, 0.6086], ["N", 0.1707, 0.6763, 0.5936], ["N", 0.3441, 0.0073, 0.5935], ["N", 0.1722, 0.1668, 0.5923], ["N", 0.3356, 0.5044, 0.5927], ["N", 0.5051, 0.8304, 0.5933], ["N", 0.506, 0.3351, 0.5941], ["N", 0.6701, 0.6644, 0.5924], ["N", 0.8347, 0.9981, 0.5932], ["N", 0.672, 0.1661, 0.5936], ["N", 0.8391, 0.5014, 0.5935], ["N", 0.0082, 0.835, 0.5958], ["N", 0.9998, 0.33, 0.5916], ["Ga", 0.1681, 0.6692, 0.5516], ["Ga", 0.3347, 0.0009, 0.5515], ["Ga", 0.1691, 0.168, 0.55], ["Ga", 0.3346, 0.502, 0.5511], ["Ga", 0.5002, 0.8323, 0.5513], ["Ga", 0.501, 0.3338, 0.5517], ["Ga", 0.6663, 0.666, 0.551], ["Ga", 0.8315, 0.9998, 0.5507], ["Ga", 0.6671, 0.1665, 0.5515], ["Ga", 0.8336, 0.4997, 0.5511], ["Ga", 0.0019, 0.8317, 0.5514], ["Ga", 0.9991, 0.3323, 0.5503], ["N", 0.0, 0.5, 0.5371], ["N", 0.1667, 0.8333, 0.5371], ["N", 0.0, 0.0, 0.5371], ["N", 0.1667, 0.3333, 0.5371], ["N", 0.3333, 0.6667, 0.5371], ["N", 0.3333, 0.1667, 0.5371], ["N", 0.5, 0.5, 0.5371], ["N", 0.6667, 0.8333, 0.5371], ["N", 0.5, 0.0, 0.5371], ["N", 0.6667, 0.3333, 0.5371], ["N", 0.8333, 0.6667, 0.5371], ["N", 0.8333, 0.1667, 0.5371], ["Ga", 0.0, 0.5, 0.4947], ["Ga", 0.1667, 0.8333, 0.4947], ["Ga", 0.0, 0.0, 0.4947], ["Ga", 0.1667, 0.3333, 0.4947], ["Ga", 0.3333, 0.6667, 0.4947], ["Ga", 0.3333, 0.1667, 0.4947], ["Ga", 0.5, 0.5, 0.4947], ["Ga", 0.6667, 0.8333, 0.4947], ["Ga", 0.5, 0.0, 0.4947], ["Ga", 0.6667, 0.3333, 0.4947], ["Ga", 0.8333, 0.6667, 0.4947], ["Ga", 0.8333, 0.1667, 0.4947], ["N", 0.1667, 0.6667, 0.4809], ["N", 0.3333, 1.0, 0.4809], ["N", 0.1667, 0.1667, 0.4809], ["N", 0.3333, 0.5, 0.4809], ["N", 0.5, 0.8333, 0.4809], ["N", 0.5, 0.3333, 0.4809], ["N", 0.6667, 0.6667, 0.4809], ["N", 0.8333, 1.0, 0.4809], ["N", 0.6667, 0.1667, 0.4809], ["N", 0.8333, 0.5, 0.4809], ["N", 0.0, 0.8333, 0.4809], ["N", 1.0, 0.3333, 0.4809], ["Ga", 0.1667, 0.6667, 0.4385], ["Ga", 0.3333, 1.0, 0.4385], ["Ga", 0.1667, 0.1667, 0.4385], ["Ga", 0.3333, 0.5, 0.4385], ["Ga", 0.5, 0.8333, 0.4385], ["Ga", 0.5, 0.3333, 0.4385], ["Ga", 0.6667, 0.6667, 0.4385], ["Ga", 0.8333, 1.0, 0.4385], ["Ga", 0.6667, 0.1667, 0.4385], ["Ga", 0.8333, 0.5, 0.4385], ["Ga", 0.0, 0.8333, 0.4385], ["Ga", 1.0, 0.3333, 0.4385], ["N", 0.0, 0.5, 0.4247], ["N", 0.1667, 0.8333, 0.4247], ["N", 0.0, 0.0, 0.4247], ["N", 0.1667, 0.3333, 0.4247], ["N", 0.3333, 0.6667, 0.4247], ["N", 0.3333, 0.1667, 0.4247], ["N", 0.5, 0.5, 0.4247], ["N", 0.6667, 0.8333, 0.4247], ["N", 0.5, 0.0, 0.4247], ["N", 0.6667, 0.3333, 0.4247], ["N", 0.8333, 0.6667, 0.4247], ["N", 0.8333, 0.1667, 0.4247], ["Ga", 0.0, 0.5, 0.3823], ["Ga", 0.1667, 0.8333, 0.3823], ["Ga", 0.0, 0.0, 0.3823], ["Ga", 0.1667, 0.3333, 0.3823], ["Ga", 0.3333, 0.6667, 0.3823], ["Ga", 0.3333, 0.1667, 0.3823], ["Ga", 0.5, 0.5, 0.3823], ["Ga", 0.6667, 0.8333, 0.3823], ["Ga", 0.5, 0.0, 0.3823], ["Ga", 0.6667, 0.3333, 0.3823], ["Ga", 0.8333, 0.6667, 0.3823], ["Ga", 0.8333, 0.1667, 0.3823], ["N", 0.1667, 0.6667, 0.3685], ["N", 0.3333, 1.0, 0.3685], ["N", 0.1667, 0.1667, 0.3685], ["N", 0.3333, 0.5, 0.3685], ["N", 0.5, 0.8333, 0.3685], ["N", 0.5, 0.3333, 0.3685], ["N", 0.6667, 0.6667, 0.3685], ["N", 0.8333, 1.0, 0.3685], ["N", 0.6667, 0.1667, 0.3685], ["N", 0.8333, 0.5, 0.3685], ["N", 0.0, 0.8333, 0.3685], ["N", 1.0, 0.3333, 0.3685], ["H", 0.3333, 1.0, 0.3464], ["H", 0.1667, 0.1667, 0.3464], ["H", 0.3333, 0.5, 0.3464], ["H", 0.5, 0.8333, 0.3464], ["H", 0.6667, 0.6667, 0.3464], ["H", 0.6667, 0.1667, 0.3464], ["H", 0.8333, 0.5, 0.3464], ["H", 0.0, 0.8333, 0.3464], ["H", 1.0, 0.3333, 0.3464], ["Ga", 0.9892, 0.4922, 0.9965], ["Ga", 0.1593, 0.835, 0.9995], ["Ga", 0.9875, 0.9916, 0.9978], ["Ga", 0.163, 0.3386, 0.0005], ["Ga", 0.3324, 0.6689, 0.0028], ["Ga", 0.3287, 0.1656, 0.0009], ["Ga", 0.4948, 0.4981, 0.0017], ["Ga", 0.6648, 0.8376, 0.0014], ["Ga", 0.4919, 0.9987, 0.0013], ["Ga", 0.6599, 0.3289, 0.9992], ["Ga", 0.8313, 0.6592, 0.9993], ["Ga", 0.8357, 0.1696, 0.9992], ["N", 0.161, 0.6664, 0.0109], ["N", 0.3246, 0.9985, 0.0149], ["N", 0.1588, 0.1642, 0.0116], ["N", 0.3329, 0.5032, 0.0156], ["N", 0.4984, 0.8342, 0.0152], ["N", 0.4934, 0.3317, 0.0145], ["N", 0.6647, 0.6676, 0.0119], ["N", 0.8295, 0.9998, 0.0145], ["N", 0.6632, 0.1628, 0.0131], ["N", 0.8284, 0.4937, 0.0149], ["N", 0.9944, 0.8302, 0.0137], ["N", 0.9969, 0.3352, 0.015], ["Ga", 0.164, 0.6658, 0.0552], ["Ga", 0.3319, 0.9997, 0.0567], ["Ga", 0.165, 0.166, 0.0551], ["Ga", 0.3331, 0.4998, 0.0571], ["Ga", 0.5004, 0.834, 0.057], ["Ga", 0.4999, 0.3329, 0.0564], ["Ga", 0.6673, 0.667, 0.0557], ["Ga", 0.8336, 0.001, 0.0562], ["Ga", 0.6674, 0.1669, 0.0555], ["Ga", 0.8332, 0.4987, 0.0559], ["Ga", 0.9992, 0.8331, 0.0558], ["Ga", 0.9991, 0.334, 0.0562], ["N", 0.0, 0.5, 0.0701], ["N", 0.1667, 0.8333, 0.0701], ["N", 0.0, 0.0, 0.0701], ["N", 0.1667, 0.3333, 0.0701], ["N", 0.3333, 0.6667, 0.0701], ["N", 0.3333, 0.1667, 0.0701], ["N", 0.5, 0.5, 0.0701], ["N", 0.6667, 0.8333, 0.0701], ["N", 0.5, 0.0, 0.0701], ["N", 0.6667, 0.3333, 0.0701], ["N", 0.8333, 0.6667, 0.0701], ["N", 0.8333, 0.1667, 0.0701], ["Ga", 0.0, 0.5, 0.1124], ["Ga", 0.1667, 0.8333, 0.1124], ["Ga", 0.0, 0.0, 0.1124], ["Ga", 0.1667, 0.3333, 0.1124], ["Ga", 0.3333, 0.6667, 0.1124], ["Ga", 0.3333, 0.1667, 0.1124], ["Ga", 0.5, 0.5, 0.1124], ["Ga", 0.6667, 0.8333, 0.1124], ["Ga", 0.5, 0.0, 0.1124], ["Ga", 0.6667, 0.3333, 0.1124], ["Ga", 0.8333, 0.6667, 0.1124], ["Ga", 0.8333, 0.1667, 0.1124], ["N", 0.1667, 0.6667, 0.1263], ["N", 0.3333, 1.0, 0.1263], ["N", 0.1667, 0.1667, 0.1263], ["N", 0.3333, 0.5, 0.1263], ["N", 0.5, 0.8333, 0.1263], ["N", 0.5, 0.3333, 0.1263], ["N", 0.6667, 0.6667, 0.1263], ["N", 0.8333, 1.0, 0.1263], ["N", 0.6667, 0.1667, 0.1263], ["N", 0.8333, 0.5, 0.1263], ["N", 0.0, 0.8333, 0.1263], ["N", 1.0, 0.3333, 0.1263], ["Ga", 0.1667, 0.6667, 0.1686], ["Ga", 0.3333, 1.0, 0.1686], ["Ga", 0.1667, 0.1667, 0.1686], ["Ga", 0.3333, 0.5, 0.1686], ["Ga", 0.5, 0.8333, 0.1686], ["Ga", 0.5, 0.3333, 0.1686], ["Ga", 0.6667, 0.6667, 0.1686], ["Ga", 0.8333, 1.0, 0.1686], ["Ga", 0.6667, 0.1667, 0.1686], ["Ga", 0.8333, 0.5, 0.1686], ["Ga", 0.0, 0.8333, 0.1686], ["Ga", 1.0, 0.3333, 0.1686], ["N", 0.0, 0.5, 0.1825], ["N", 0.1667, 0.8333, 0.1825], ["N", 0.0, 0.0, 0.1825], ["N", 0.1667, 0.3333, 0.1825], ["N", 0.3333, 0.6667, 0.1825], ["N", 0.3333, 0.1667, 0.1825], ["N", 0.5, 0.5, 0.1825], ["N", 0.6667, 0.8333, 0.1825], ["N", 0.5, 0.0, 0.1825], ["N", 0.6667, 0.3333, 0.1825], ["N", 0.8333, 0.6667, 0.1825], ["N", 0.8333, 0.1667, 0.1825], ["Ga", 0.0, 0.5, 0.2248], ["Ga", 0.1667, 0.8333, 0.2248], ["Ga", 0.0, 0.0, 0.2248], ["Ga", 0.1667, 0.3333, 0.2248], ["Ga", 0.3333, 0.6667, 0.2248], ["Ga", 0.3333, 0.1667, 0.2248], ["Ga", 0.5, 0.5, 0.2248], ["Ga", 0.6667, 0.8333, 0.2248], ["Ga", 0.5, 0.0, 0.2248], ["Ga", 0.6667, 0.3333, 0.2248], ["Ga", 0.8333, 0.6667, 0.2248], ["Ga", 0.8333, 0.1667, 0.2248], ["N", 0.1667, 0.6667, 0.2387], ["N", 0.3333, 1.0, 0.2387], ["N", 0.1667, 0.1667, 0.2387], ["N", 0.3333, 0.5, 0.2387], ["N", 0.5, 0.8333, 0.2387], ["N", 0.5, 0.3333, 0.2387], ["N", 0.6667, 0.6667, 0.2387], ["N", 0.8333, 1.0, 0.2387], ["N", 0.6667, 0.1667, 0.2387], ["N", 0.8333, 0.5, 0.2387], ["N", 0.0, 0.8333, 0.2387], ["N", 1.0, 0.3333, 0.2387], ["H", 0.3333, 1.0, 0.2607], ["H", 0.1667, 0.1667, 0.2607], ["H", 0.3333, 0.5, 0.2607], ["H", 0.5, 0.8333, 0.2607], ["H", 0.6667, 0.6667, 0.2607], ["H", 0.6667, 0.1667, 0.2607], ["H", 0.8333, 0.5, 0.2607], ["H", 0.0, 0.8333, 0.2607], ["H", 1.0, 0.3333, 0.2607], ["Sc", 0.488, 0.3424, 0.9373], ["Sc", 0.9301, 0.164, 0.8842], ["O", 0.0252, 0.4057, 0.797], ["O", 0.1443, 0.2206, 0.6959], ["O", 0.9491, 0.7679, 0.9128], ["N", 0.7098, 0.6737, 0.7001], ["O", 0.909, 0.4864, 0.8348], ["O", 0.7644, 0.8144, 0.7964], ["O", 0.4507, 0.4793, 0.961], ["O", 0.0916, 0.0241, 0.7585], ["Sc", 0.4166, 0.3461, 0.8332], ["Si", 0.8314, 0.0081, 0.9451], ["O", 0.3757, 0.3061, 0.9005], ["Si", 0.3277, 0.0026, 0.946], ["N", 0.8515, 0.2986, 0.8723], ["O", 0.1032, 0.8261, 0.8421], ["Si", 0.3326, 0.5197, 0.9482], ["N", 0.1754, 0.4054, 0.9625], ["O", 0.4824, 0.1271, 0.6817], ["O", 0.6694, 0.1191, 0.8125], ["O", 0.4361, 0.2333, 0.7498], ["Sc", 0.8964, 0.5106, 0.7822], ["N", 0.4318, 0.9475, 0.9626], ["N", 0.6231, 0.3519, 0.8485], ["O", 0.1258, 0.4597, 0.8583], ["O", 0.8198, 0.6495, 0.6474], ["O", 0.78, 0.4605, 0.7076], ["Si", 0.0918, 0.8765, 0.7567], ["O", 0.8211, 0.6373, 0.8627], ["O", 0.8512, 0.6241, 0.9619], ["N", 0.761, 0.4757, 0.9113], ["Sc", 0.8628, 0.5025, 0.6697], ["O", 0.6897, 0.8028, 0.6461], ["O", 0.5264, 0.9692, 0.6467], ["O", 0.2455, 0.6539, 0.7459], ["O", 0.5105, 0.6463, 0.7412], ["O", 0.026, 0.0089, 0.816], ["Sc", 0.2575, 0.407, 0.8846], ["O", 0.4946, 0.4191, 0.7936], ["N", 0.9215, 0.9296, 0.959], ["Si", 0.8665, 0.8177, 0.7139], ["Si", 0.1592, 0.5756, 0.6656], ["O", 0.4857, 0.8592, 0.9121], ["O", 0.3604, 0.9339, 0.8148], ["O", 0.2083, 0.6776, 0.8169], ["O", 0.8363, 0.1469, 0.6478], ["Si", 0.0239, 0.8979, 0.9355], ["O", 0.9098, 0.8779, 0.6804], ["O", 0.1594, 0.3189, 0.6428], ["Sc", 0.6712, 0.2837, 0.8861], ["O", 0.4168, 0.6532, 0.7952], ["O", 0.0492, 0.3168, 0.9124], ["N", 0.3082, 0.693, 0.6482], ["Si", 0.0808, 0.1564, 0.8324], ["N", 0.9489, 0.4469, 0.9558], ["O", 0.1123, 0.0333, 0.9165], ["Si", 0.8072, 0.4711, 0.947], ["N", 0.3568, 0.0177, 0.9106], ["Si", 0.5628, 0.3637, 0.7682], ["Sc", 0.2572, 0.1106, 0.8857], ["Sc", 0.8523, 0.2621, 0.8245], ["O", 0.7106, 0.3317, 0.6466], ["O", 0.3211, 0.8279, 0.8671], ["Sc", 0.0178, 0.2611, 0.6739], ["O", 0.0128, 0.5937, 0.8865], ["O", 0.074, 0.637, 0.6838], ["O", 0.3538, 0.1526, 0.9604], ["Sc", 0.2915, 0.518, 0.7301], ["Si", 0.7629, 0.5029, 0.8391], ["N", 0.2488, 0.8959, 0.7511], ["Si", 0.8165, 0.3461, 0.7201], ["Si", 0.3195, 0.0687, 0.671], ["O", 0.8877, 0.1652, 0.7733], ["O", 0.0249, 0.4783, 0.6439], ["Si", 0.9861, 0.4644, 0.866], ["O", 0.8317, 0.9034, 0.7368], ["N", 0.8887, 0.1699, 0.9599], ["Sc", 0.5829, 0.645, 0.7835], ["Sc", 0.899, 0.9854, 0.7758], ["O", 0.5534, 0.0708, 0.8728], ["O", 0.6559, 0.8958, 0.9589], ["Si", 0.3712, 0.8582, 0.6619], ["Sc", 0.2478, 0.5119, 0.8186], ["Sc", 0.933, 0.7955, 0.8204], ["O", 0.2587, 0.0626, 0.7034], ["O", 0.7774, 0.5853, 0.8094], ["Sc", 0.6768, 0.1639, 0.6704], ["O", 0.2021, 0.2904, 0.8161], ["N", 0.6487, 0.3424, 0.9594], ["Sc", 0.1858, 0.75, 0.719], ["O", 0.3768, 0.487, 0.85], ["N", 0.9331, 0.4034, 0.747], ["Si", 0.2393, 0.8136, 0.836], ["O", 0.0021, 0.7609, 0.7818], ["O", 0.9297, 0.1483, 0.8384], ["N", 0.6937, 0.3374, 0.7791], ["O", 0.1249, 0.1802, 0.8676], ["Si", 0.7661, 0.7443, 0.6661], ["O", 0.9926, 0.7912, 0.7269], ["O", 0.3466, 0.1487, 0.8455], ["O", 0.1937, 0.4817, 0.6877], ["Si", 0.4934, 0.8515, 0.9467], ["Sc", 0.3247, 0.3626, 0.6692], ["Si", 0.8846, 0.6241, 0.8947], ["Sc", 0.5061, 0.1148, 0.8321], ["Si", 0.0109, 0.3355, 0.9459], ["O", 0.4251, 0.4379, 0.7088], ["Sc", 0.6877, 0.1481, 0.7683], ["O", 0.8166, 0.0086, 0.9108], ["O", 0.8764, 0.3155, 0.6897], ["O", 0.4815, 0.4922, 0.6464], ["Si", 0.0178, 0.3303, 0.7649], ["Si", 0.4268, 0.9393, 0.8906], ["O", 0.1556, 0.8888, 0.9567], ["Sc", 0.3519, 0.8071, 0.7782], ["O", 0.5126, 0.9784, 0.7593], ["O", 0.6339, 0.5123, 0.7486], ["N", 0.1647, 0.3405, 0.7521], ["O", 0.6755, 0.1889, 0.723], ["Sc", 0.4314, 0.058, 0.7278], ["O", 0.3196, 0.1843, 0.6484], ["O", 0.372, 0.8581, 0.6973], ["N", 0.257, 0.915, 0.6513], ["Sc", 0.2229, 0.1981, 0.7332], ["O", 0.3951, 0.6871, 0.9614], ["O", 0.3482, 0.5451, 0.9147], ["Si", 0.5731, 0.5657, 0.7217]]}, "definitions": "The barrier for holes is the channel's valence edge less the insulator's, and that for electrons is the insulator's conduction edge less the channel's. By our own rule, the glass's valence edge passes over one filled level for every 20 anions, which in oxides usually puts it 0.2 to 0.7 eV under the highest, and with nitrogen can put it further. Its conduction edge passes over up to as many empty levels that are spread over fewer than ten atoms.", "run_times": ["r²SCAN and HSE06 on the channel's crystal (4 atoms): 11 s on 16 vCPUs (Intel Xeon).", "melt, quench and vibrations of the glass with PET-MAD, 6 runs (114 atoms): 1,713 to 3,330 s each on 4 vCPUs (AMD EPYC, Intel Xeon).", "r²SCAN relaxation of the glass in the DFT code, 6 runs (114 atoms): 130 to 407 s each on 16 vCPUs (AMD EPYC).", "levels of the glass in the DFT code, once with HSE06 and twice with dielectric-dependent PBE0, 6 runs (114 atoms): 219 to 658 s each on 16 vCPUs (AMD EPYC, Intel Xeon).", "melt and quench of the insulator on the channel with PET-MAD, 10 runs (295 atoms): 896 to 2,031 s each on 16 vCPUs (AMD EPYC, Intel Xeon).", "r²SCAN relaxation of the stack in the DFT code, 10 runs (385 atoms): 502 to 906 s each on 16 vCPUs (Intel Xeon)."]}